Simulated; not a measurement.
{"formula": "BaPbGeO4", "space_group": "P2_12_12_1", "property": "elastic stiffness", "method": {"name": "r²SCAN, from the stresses under strains of about 1% with the atoms relaxed, at 0 K", "program": "dft", "known_error": "In our tests of r²SCAN on semiconductors and insulators without moments, the bulk modulus was typically 6% from the measured one (167 crystals), and the shear modulus 4%, mostly too high (57)."}, "notes": ["The constants are the independent ones, in Voigt's notation, with x along a and y in the plane of a and b.", "The first three moduli are a polycrystal's, as Hill's means of Reuss's and Voigt's bounds, and they give the sound speeds and the Debye temperature. The hydrostatic bulk modulus is a single crystal's, in the limit of zero pressure. The minimum conductivity is Cahill's estimate of what vibrations alone would carry in the same solid fully disordered, at high temperature, and isn't the crystal's.", "An elastically stable crystal can still have unstable vibrations.", "The values leave out spin–orbit coupling.", "The remaining notes are on the crystal's structure and ground state.", "The gap in r²SCAN is typically 20 to 30% too narrow, by our tests.", "With spin–orbit coupling a gap in r²SCAN is usually too narrow, so it needn't be nearer the real one than the gap without."], "structure": {"cell": {"a": 6.23, "b": 7.69, "c": 10.209}, "sites": [["Ba", "4a", 0.0222, 0.2503, 0.2142], ["Pb", "4a", 0.0688, 0.4508, 0.5909], ["Ge", "4a", 0.0198, 0.958, 0.5902], ["O", "4a", 0.0636, 0.5496, 0.0603], ["O", "4a", 0.0885, 0.7388, 0.5553], ["O", "4a", 0.2, 0.4829, 0.801], ["O", "4a", 0.2434, 0.0482, 0.6662]], "relaxed_in": "r²SCAN", "starting_structure": "a calculated one from the Materials Project"}, "values": {"bulk_modulus_GPa": 53.0, "shear_modulus_GPa": 27.9, "young_modulus_GPa": 71.3, "poisson_ratio": 0.28, "elastically_stable": true, "elastic_constants_GPa": {"C11": 91.9, "C12": 33.2, "C13": 49.7, "C22": 58.5, "C23": 38.0, "C33": 113, "C44": 33.3, "C55": 33.5, "C66": 29.7}, "density_g_per_cm3": 6.53, "hydrostatic_bulk_modulus_GPa": 49.7, "bulk_modulus_bounds_GPa": [49.7, 56.2], "shear_modulus_bounds_GPa": [27.1, 28.8], "universal_anisotropy_index": 0.46, "bulk_over_shear_modulus": 1.9, "young_moduli_along_x_y_z_GPa": [64.1, 41.9, 77.9], "linear_compressibilities_along_x_y_z_per_TPa": [5.01, 12.7, 2.36], "longitudinal_sound_speed_km_per_s": 3.72, "transverse_sound_speed_km_per_s": 2.07, "mean_sound_speed_km_per_s": 2.3, "debye_temperature_K": 264, "minimum_lattice_thermal_conductivity_W_per_m_K": 0.65}, "ground_state": {"method": "r²SCAN", "program": "dft", "energy_above_hull_meV_per_atom": 0, "magnetic_order": "none"}, "run_times": {"this_property": ["r²SCAN relaxation in a fixed cell for the elastic constants, 7 runs (28 atoms, 54 k-points): from 32 s (4 steps) to 53 s (6 steps) on 16 vCPUs, summing to 5.0 min."]}}